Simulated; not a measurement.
{"series": "surface segregation, as the face changes (dopant: P; its sublattice: anion sites; crystal: GaAs; cover: none)", "what_changes": "the face", "about": "These values are gathered from the members' own records, and the series may have further members that aren't given here. A pair of members is compared in the methods that have both. The methods disagree on it if two put it in opposite orders, each by more than any stated margin, and it's otherwise too close to tell if one is within that margin. Signs are counted likewise. A percentage is null where the mean size is within the margin. Agreement between methods doesn't show that they're right.", "quantities": [{"quantity": "the segregation energy from a deep layer to the lowest site in the outermost layer of the atoms that it replaces, with any cover left in place, in eV", "methods_and_checks": ["Plane-wave PAW DFT on slabs in the DFT code, with no zero-point terms. The structures were relaxed with r²SCAN+rVV10, and any other method is a single point on those. This sort of step missed our check against measurements. Against 6 measured segregation enthalpies on Si(001) and Ge(001), r²SCAN+rVV10 was off by 0.29 eV on average (53% of their mean size), and too low in 4. On the same structures the error was 0.30 eV (53%) in HSE06-D3(BJ), 0.26 eV (47%) in rev-vdW-DF2, 0.28 eV (51%) in RPBE. Of 9 differences over 0.3 eV between those cases, r²SCAN+rVV10 had the right sign in 8, and was off by 0.39 eV (72%) on average. The references are all one laboratory's, from growth that may not have reached equilibrium, and no compound was checked. RPBE has no dispersion term, so can put a state that dispersion binds, as it does a large adsorbed molecule, far too high. The methods' agreement is therefore also counted without it. "], "members": [{"member": "(001)-c(4×4)α", "r²SCAN+rVV10": 0.32, "HSE06-D3(BJ)": 0.3, "rev-vdW-DF2": 0.35, "RPBE": 0.35}, {"member": "(001)-c(4×4)β", "r²SCAN+rVV10": 0.39, "HSE06-D3(BJ)": 0.38, "rev-vdW-DF2": 0.41, "RPBE": 0.42, "ωB97M-V": 0.37}, {"member": "(001)-β2(2×4)", "r²SCAN+rVV10": 0.29, "HSE06-D3(BJ)": 0.26, "rev-vdW-DF2": 0.32, "RPBE": 0.33, "ωB97M-V": 0.26}, {"member": "(110)", "r²SCAN+rVV10": 0.2, "HSE06-D3(BJ)": 0.17, "rev-vdW-DF2": 0.24, "RPBE": 0.23, "ωB97M-V": 0.18}, {"member": "(111)A-2×2", "r²SCAN+rVV10": 0.13, "HSE06-D3(BJ)": 0.11, "rev-vdW-DF2": 0.12, "RPBE": 0.11, "ωB97M-V": 0.13}, {"member": "(111)B-2×2", "r²SCAN+rVV10": 0.28, "HSE06-D3(BJ)": 0.25, "rev-vdW-DF2": 0.33, "RPBE": 0.35, "ωB97M-V": 0.24}], "agreement": {"margin": 0.03, "all methods but RPBE": {"on_each_member's_sign": {"agree": 6, "disagree": 0}, "on_each_pair's_order": {"agree": 12, "disagree": 0, "too_close_to_tell": 3}}, "all methods": {"on_each_member's_sign": {"agree": 6, "disagree": 0}, "on_each_pair's_order": {"agree": 12, "disagree": 0, "too_close_to_tell": 3}}, "HSE06-D3(BJ) against r²SCAN+rVV10": {"on_each_member's_sign": {"agree": 6, "disagree": 0}, "on_each_pair's_order": {"agree": 13, "disagree": 0, "too_close_to_tell": 2}, "mean_difference": -0.0233, "mean_absolute_difference_as_percent_of_the_mean_size": 8.7, "mean_absolute_difference_in_changes_between_members_as_percent_of_their_mean_size": 8.4}, "rev-vdW-DF2 against r²SCAN+rVV10": {"on_each_member's_sign": {"agree": 6, "disagree": 0}, "on_each_pair's_order": {"agree": 12, "disagree": 0, "too_close_to_tell": 3}, "mean_difference": 0.0267, "mean_absolute_difference_as_percent_of_the_mean_size": 11.2, "mean_absolute_difference_in_changes_between_members_as_percent_of_their_mean_size": 21.6}, "ωB97M-V against r²SCAN+rVV10": {"on_each_member's_sign": {"agree": 5, "disagree": 0}, "on_each_pair's_order": {"agree": 9, "disagree": 0, "too_close_to_tell": 1}, "mean_difference": -0.022, "mean_absolute_difference_as_percent_of_the_mean_size": 8.5, "mean_absolute_difference_in_changes_between_members_as_percent_of_their_mean_size": 14.8}, "RPBE against r²SCAN+rVV10": {"on_each_member's_sign": {"agree": 6, "disagree": 0}, "on_each_pair's_order": {"agree": 12, "disagree": 0, "too_close_to_tell": 3}, "mean_difference": 0.03, "mean_absolute_difference_as_percent_of_the_mean_size": 13.7, "mean_absolute_difference_in_changes_between_members_as_percent_of_their_mean_size": 28.7}}}, {"quantity": "the segregation energy from a deep layer to the lowest site in the second outermost layer of the atoms that it replaces, with any cover left in place, in eV", "methods_and_checks": ["Plane-wave PAW DFT on slabs in the DFT code, with no zero-point terms. The structures were relaxed with r²SCAN+rVV10, and any other method is a single point on those. This sort of step missed our check against measurements. Against 6 measured segregation enthalpies on Si(001) and Ge(001), r²SCAN+rVV10 was off by 0.29 eV on average (53% of their mean size), and too low in 4. On the same structures the error was 0.30 eV (53%) in HSE06-D3(BJ), 0.26 eV (47%) in rev-vdW-DF2, 0.28 eV (51%) in RPBE. Of 9 differences over 0.3 eV between those cases, r²SCAN+rVV10 had the right sign in 8, and was off by 0.39 eV (72%) on average. The references are all one laboratory's, from growth that may not have reached equilibrium, and no compound was checked. RPBE has no dispersion term, so can put a state that dispersion binds, as it does a large adsorbed molecule, far too high. The methods' agreement is therefore also counted without it. "], "members": [{"member": "(001)-c(4×4)α", "r²SCAN+rVV10": 0.04, "HSE06-D3(BJ)": 0.03, "rev-vdW-DF2": 0.06, "RPBE": 0.05}, {"member": "(001)-c(4×4)β", "r²SCAN+rVV10": 0.1, "HSE06-D3(BJ)": 0.09, "rev-vdW-DF2": 0.11, "RPBE": 0.11, "ωB97M-V": 0.08}, {"member": "(001)-β2(2×4)", "r²SCAN+rVV10": -0.07, "HSE06-D3(BJ)": -0.08, "rev-vdW-DF2": -0.06, "RPBE": -0.06, "ωB97M-V": -0.07}, {"member": "(110)", "r²SCAN+rVV10": 0.0, "HSE06-D3(BJ)": -0.01, "rev-vdW-DF2": 0.01, "RPBE": 0.01, "ωB97M-V": -0.01}, {"member": "(111)A-2×2", "r²SCAN+rVV10": 0.04, "HSE06-D3(BJ)": 0.04, "rev-vdW-DF2": 0.04, "RPBE": 0.05, "ωB97M-V": 0.04}, {"member": "(111)B-2×2", "r²SCAN+rVV10": 0.05, "HSE06-D3(BJ)": 0.04, "rev-vdW-DF2": 0.05, "RPBE": 0.05, "ωB97M-V": 0.05}], "agreement": {"margin": 0.03, "all methods but RPBE": {"on_each_member's_sign": {"agree": 4, "disagree": 0, "too_close_to_tell": 2}, "on_each_pair's_order": {"agree": 10, "disagree": 0, "too_close_to_tell": 5}}, "all methods": {"on_each_member's_sign": {"agree": 4, "disagree": 0, "too_close_to_tell": 2}, "on_each_pair's_order": {"agree": 10, "disagree": 0, "too_close_to_tell": 5}}, "HSE06-D3(BJ) against r²SCAN+rVV10": {"on_each_member's_sign": {"agree": 4, "disagree": 0, "too_close_to_tell": 2}, "on_each_pair's_order": {"agree": 12, "disagree": 0, "too_close_to_tell": 3}, "mean_difference": -0.00833, "mean_absolute_difference_as_percent_of_the_mean_size": 16.7, "mean_absolute_difference_in_changes_between_members_as_percent_of_their_mean_size": 5.0}, "rev-vdW-DF2 against r²SCAN+rVV10": {"on_each_member's_sign": {"agree": 5, "disagree": 0, "too_close_to_tell": 1}, "on_each_pair's_order": {"agree": 11, "disagree": 0, "too_close_to_tell": 4}, "mean_difference": 0.00833, "mean_absolute_difference_as_percent_of_the_mean_size": 16.7, "mean_absolute_difference_in_changes_between_members_as_percent_of_their_mean_size": 13.0}, "ωB97M-V against r²SCAN+rVV10": {"on_each_member's_sign": {"agree": 4, "disagree": 0, "too_close_to_tell": 1}, "on_each_pair's_order": {"agree": 8, "disagree": 0, "too_close_to_tell": 2}, "mean_difference": -0.006, "mean_absolute_difference_as_percent_of_the_mean_size": 11.5, "mean_absolute_difference_in_changes_between_members_as_percent_of_their_mean_size": 12.8}, "RPBE against r²SCAN+rVV10": {"on_each_member's_sign": {"agree": 5, "disagree": 0, "too_close_to_tell": 1}, "on_each_pair's_order": {"agree": 12, "disagree": 0, "too_close_to_tell": 3}, "mean_difference": 0.00833, "mean_absolute_difference_as_percent_of_the_mean_size": 16.7, "mean_absolute_difference_in_changes_between_members_as_percent_of_their_mean_size": 5.0}}}]}